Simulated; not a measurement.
{"formula": "HfTi4S8", "space_group": "R-3m", "property": "plasma frequency and Fermi velocity", "method": {"name": "r²SCAN", "program": "The DFT code and BoltzTraP2 26.3.1", "known_error": "In our tests on 28 metals, its plasma frequencies missed the measured ones by 13% in the median and were mostly too high, most of all in the magnets Fe and FeSn, at 1.7 and 2.6 times the measured."}, "notes": ["BoltzTraP2 interpolated the bands from 1834 irreducible k-points. The sums over the Fermi surface are at 300 K, without spin–orbit coupling. The plasma frequency is Drude's, unscreened. All electrons are taken to have one mean free path λ, which isn't calculated. Correlations that make electrons heavier are left out.", "These are the figures of the magnetic order that is given, and can change much with that order."], "caution": "The crystal's structure or ground state is in some doubt; see the notes after the results.", "values": {"plasma_frequency_eV": 2.96, "rms_fermi_velocity_1e5_m_per_s": 3.6, "resistivity_times_mean_free_path_1e-16_ohm_m2": 22.6, "lowest_plasma_frequency_eV": 2.17, "highest_plasma_frequency_eV": 3.29, "resistivity_times_mean_free_path_along_best_axis_1e-16_ohm_m2": 18.4, "resistivity_times_mean_free_path_along_worst_axis_1e-16_ohm_m2": 41.0, "spin_polarisation_of_current_percent": -27}, "structure": {"cell": {"a": 6.898, "c": 17.717}, "sites": [["Hf", "3a", 0, 0, 0], ["Ti", "3b", 0, 0, 0.5], ["Ti", "9d", 0.5, 0, 0.5], ["S", "6c", 0, 0, 0.2442], ["S", "18h", 0.1641, 0.8359, 0.5822]], "relaxed_in": "r²SCAN", "starting_structure": "a calculated one from the Alexandria database"}, "ground_state": {"method": "r²SCAN", "program": "dft", "energy_above_hull_meV_per_atom": 36, "magnetic_order": "ferrimagnetic", "kind_of_order_is_decided_in_this_method": false}, "notes_on_the_results": {"notes": ["The plasma frequency is 3.29 eV in the ab plane and 2.17 along c, with a root mean square of 2.96.", "The resistivity times λ is 18.4 × 10⁻¹⁶ Ω m² in the ab plane and 41.0 along c, with a harmonic mean of 22.6.", "The mean plasma frequency is 1.79 eV for the majority spin and 2.36 eV for the minority spin, which add in squares. In these sums the two spins have 0.32 and 0.17 states per eV and atom, with root-mean-square velocities of 2.69 and 4.86 × 10⁵ m/s. With one relaxation time, the current's spin polarisation is 27%, in favour of the minority spin.", "The remaining notes are on the crystal's structure and ground state.", "The magnetic order is undecided, since the lowest states are too close to rank with confidence. DFT often gives a metal weak moments that the real one lacks, so this one's may not be real."]}, "run_times": {"this_property": ["r²SCAN single point with band energies, 11 runs (13 atoms, 7×7×7 k-mesh, spin-polarised): from 16 s (bands at 44 k-points) to 53 s (bands at 320 k-points) on 16 vCPUs (AMD EPYC), summing to 6.7 min.", "BoltzTraP2, band interpolation and Boltzmann transport, 5 runs (13 atoms, 11 bands): from 5 s (44 irreducible k-points) to 32 s (1,834 irreducible k-points) on 4 vCPUs (AMD EPYC), summing to 57 s.", "Together these used 1.9 vCPU-hours."]}}